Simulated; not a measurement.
{"formula": "Tl2HfO3", "space_group": "P2_1/m", "property": "band gap", "method": {"name": "HSE06, without phonons or spin–orbit coupling, but for the values that name the coupling", "program": "dft", "known_error": "In our tests on 150 semiconductors to which it gave 1 to 4 eV, HSE06 missed the measured gap by 0.3 eV on average, and was up to about 1 eV too narrow in ionic ones."}, "notes": ["HSE06's band edges were sought on its k-mesh, at points where the ground state's bands lie at or near their edges, and where its own levels pointed to a narrower gap. So a place that symmetry doesn't fix is usually taken from those bands, and is only rough.", "The change that spin–orbit coupling makes to the gap is from HSE06 made self-consistent with it.", "In our tests on 16 gaps under 4 eV, HSE06 with the coupling was 0.2 eV narrower than measured on average, and it can be 1 eV narrower in an ionic crystal.", "Coordinates of k are in the reciprocal axes of the conventional cell."], "structure": {"cell": {"a": 7.393, "b": 3.277, "c": 8.861, "beta": 100.11}, "sites": [["Tl", "2e", 0.0188, 0.25, 0.3325], ["Tl", "2e", 0.2454, 0.25, -0.007], ["Hf", "2e", 0.5483, 0.25, 0.6677], ["O", "2e", 0.355, 0.25, 0.4639], ["O", "2e", 0.5319, 0.25, 0.2196], ["O", "2e", 0.8056, 0.25, 0.7964]], "relaxed_in": "r²SCAN+rVV10", "starting_structure": "a calculated one, made by putting other elements into a structure from the Materials Project or the Crystallography Open Database and relaxing it with the learned potential PET-OMat"}, "values": {"band_gap_eV": 2.04, "gap_type": "indirect", "valence_top_at": "near k = (0, 0.18, 0.5)", "conduction_bottom_at": "near k = (0.48, 0.49, −0.49)", "least_direct_gap_eV": 2.4, "least_direct_gap_at": "near k = (0.48, 0.49, −0.49)", "band_gap_with_spin_orbit_eV": 1.9, "least_direct_gap_with_spin_orbit_eV": 2.25}, "ground_state": {"method": "r²SCAN+rVV10", "program": "dft", "energy_above_hull_meV_per_atom": 61, "band_gap_eV": 1.74, "band_gap_with_spin_orbit_eV": 1.59, "magnetic_order": "none"}, "run_times": {"this_property": ["HSE06 single point with band energies, 2 runs (12 atoms): 22 s (30 k-points, bands at 2 k-points) and 36 s (48 k-points, bands at 8 k-points) on 16 vCPUs (Intel Xeon).", "HSE06+SOC single point with band energies (12 atoms, 30 k-points, bands at 2 k-points): 94 s on 16 vCPUs (AMD EPYC).", "Together these used 41 vCPU-minutes."]}}